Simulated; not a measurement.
{"formula": "K2PmPuTe4", "space_group": "P2/m", "property": "relaxed structure and formation energy", "method": {"name": "r²SCAN+rVV10", "program": "our DFT code", "known_error": "On compounds of Pa to Cm in our tests, with or without rVV10, it missed over 50 measured formation enthalpies by 0.07 to 0.08 eV per atom and 147 volumes by 2.2% on average."}, "notes": ["A learned potential took the relaxation's first steps, and DFT finished it. No distortion of lower symmetry was looked for, except any that an order of spins or orbitals brings, so the crystal may be unstable against one.", "The values with spin–orbit coupling rest on a further run, with no atom moved and the spins started along c. All the others leave it out.", "The hull is built from a list of measured and predicted phases of these elements, in the same method. Most of those were relaxed by a learned potential and then loosely by DFT, which in a few left the potential's cell as it was.", "The density takes Pm's mass number as 145.", "The density takes Pu's mass number as 244.", "A label such as K1 counts that element's sites, in the structure's order.", "The formation energy is relative to bcc K, double hcp Pm, distorted δ-Pu (not its usual form, antiferromagnetic in r²SCAN+rVV10, unlike the real metal) and trigonal Te.", "Our list of phases has no other structure of this formula, so none was compared.", "Pm is calculated as trivalent, with its 4f electrons held in the core, so their moment and levels are left out. Its PAW file is pslibrary's, regenerated with an added f projector that was set by agreement with VASP.", "Holding 4f in the core leaves false steps in formation energy from one lanthanide to the next. The energy above the hull mostly cancels these steps. A frozen 4f shell overstates the lanthanides' contraction. In our r²SCAN tests against measured cells, insulators' volumes were typically 2% too large with Pr or Nd and 1 to 2% too small with Dy to Tm, against 0.5% too large with Y, La or Lu.", "A partly filled 5f shell has several states in r²SCAN, and a calculation can end in one that is up to 0.1 eV per atom above the lowest, with another gap and another ranking of the magnetic orders.", "The moments on plutonium are the spins alone, without the orbital moment, which opposes the spin and is usually as large or larger. The real moments on plutonium, and their order, may be quite different, or they may vanish. With five 5f electrons plutonium's real moment is about 1 μB at most, and with six it is zero, so a larger spin here doesn't mean a larger real moment.", "Its gap is called direct or indirect in the zone of the magnetic cell, which is twice as large as the crystal's primitive cell and folds its bands.", "The formation energy isn't corrected for spin–orbit coupling.", "With moments on an open 5f shell, the gap in r²SCAN+rVV10 was typically one to two thirds of HSE06's in our tests, both without spin–orbit coupling, which may narrow them.", "With spin–orbit coupling a gap in r²SCAN+rVV10 is usually too narrow, so it needn't be nearer the real one than the gap without.", "Its values with spin–orbit coupling are our DFT code's without it, plus the changes that VASP finds in r²SCAN, since our DFT code can't add it with our PAW files that hold 4f electrons in the core.", "r²SCAN+rVV10 can choose the wrong magnetic order, or give one to a crystal that really has none."], "structure": {"cell": {"a": 7.886, "b": 4.592, "c": 8.492, "beta": 108.23}, "sites": [["K", "1a", 0, 0, 0], ["K", "1e", 0.5, 0.5, 0], ["Pm", "1f", 0, 0.5, 0.5], ["Pu", "1g", 0.5, 0, 0.5], ["Te", "2m", 0.2395, 0, 0.7164], ["Te", "2n", 0.2624, 0.5, 0.2851]], "relaxed_in": "r²SCAN+rVV10", "before_relaxation": {"source": "a calculated one from the Alexandria database", "space_group": "P2/m", "cell": {"a": 7.951, "b": 4.589, "c": 8.632, "beta": 107.94}, "sites": [["K", "1a", 0, 0, 0], ["K", "1e", 0.5, 0.5, 0], ["Pm", "1f", 0, 0.5, 0.5], ["Pu", "1g", 0.5, 0, 0.5], ["Te", "2m", 0.2386, 0, 0.713], ["Te", "2n", 0.2657, 0.5, 0.2904]]}}, "values": {"formation_energy_eV_per_atom": -1.567, "energy_above_hull_meV_per_atom": 0, "band_gap_eV": 0.75, "gap_is_direct": false, "least_direct_gap_eV": 0.88, "density_g_per_cm3": 5.56, "volume_Å3_per_atom": 36.51, "magnetic_order_without_4f_moments": "antiferromagnetic", "kind_of_order_is_decided_in_this_method": true, "net_moment_without_4f_moments_μB_per_formula_unit": 0.0, "band_gap_with_spin_orbit_eV": 0.64, "dimensions_of_bonding": 3, "is_polar": false, "nearest_neighbours_Å": {"Pm–Te": 3.16, "Pu–Te": 3.16, "K–Te": 3.49}, "neighbours": {"K1": "6 Te (2 at 3.49 and 4 at 3.50 Å) [KTe₆ octahedron, angles 82 to 98°]", "K2": "6 Te at 3.49 Å [KTe₆ octahedron, angles 81 to 99°]", "Pm": "6 Te (2 at 3.16 and 4 at 3.17 Å) [PmTe₆ octahedron]", "Pu": "6 Te at 3.16 Å [PuTe₆ octahedron, angles 87 to 93°]", "Te1": "1 Pu at 3.16 Å, 2 Pm at 3.17 Å and 3 K at 3.49 Å", "Te2": "2 Pu at 3.16 Å, 1 Pm at 3.16 Å and 3 K (1 at 3.49 and 2 at 3.50 Å)"}, "lowest_mixture_of_other_formulas": [{"formula": "KPmTe2", "space_group": "R-3m", "share_of_atoms": 0.5, "formation_energy_eV_per_atom": -1.674, "structure_is_by_analogy": true}, {"formula": "KPuTe2", "space_group": "R-3m", "share_of_atoms": 0.5, "formation_energy_eV_per_atom": -1.457, "structure_is_from": "Alexandria"}], "energy_above_that_mixture_meV_per_atom": -2}, "notes_on_the_results": {"notes": ["Through its 6 Te, Pm shares edges with 2 Pm and 4 Pu. Through its 6 Te, Pu shares edges with 4 Pm and 2 Pu. That count leaves out K.", "Promethium and plutonium have no stable isotopes, so this crystal is radioactive.", "In VASP's r²SCAN, the gap with spin–orbit coupling is 0.71 eV, against 0.81 eV without it. Its band edges weren't searched for again with spin–orbit coupling, so its gap with that may be too wide."]}, "run_times": {"relaxation_and_ground_state": ["The learned potential PET-OMat, first guess at the structure, which DFT may not use (8 atoms): 13 s on 4 vCPUs (AMD EPYC).", "Our DFT code, r²SCAN+rVV10 single point, 5 runs (8 atoms, spin-polarised): from 18 s (48 k-points, light settings) to 2.1 min (32 k-points) on 4 vCPUs, summing to 3.5 min.", "Our DFT code, r²SCAN+rVV10 single point, 8 runs (spin-polarised): from 11 s (16 atoms, 24 k-points, light settings) to 24 s (8 atoms, 128 k-points) on 16 vCPUs (AMD EPYC), summing to 2.3 min.", "Our DFT code, r²SCAN+rVV10 relaxation, 6 runs (spin-polarised): from 54 s (8 atoms, 128 k-points, 3 steps) to 2.7 min (16 atoms, 64 k-points, 2 steps) on 16 vCPUs, summing to 10 min.", "Our DFT code, r²SCAN+rVV10 single point with band energies, 3 runs (16 atoms, 4×4×4 k-mesh, spin-polarised): from 59 s (bands at 41 k-points) to 3.1 min (bands at 15 k-points) on 16 vCPUs, summing to 5.5 min."]}}